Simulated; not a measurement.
{"formula": "NaYbNiWO6", "space_group": "P2_1", "property": "orbital make-up of the electronic states", "method": {"name": "r²SCAN+U (U = 2.4 eV on Ni and 3 eV on W), with Löwdin's projections of the states", "program": "our DFT code", "known_error": "In our tests on eleven compounds of Cr to Ni, VASP's U, which acts on other orbitals than our DFT code's, gave the d states 1 to 9 points more of the valence edge, in one made the lowest empty state another band's, and moved the d states' centre up by up to 0.4 eV and the anion's p down by up to 0.6 in the five where those were compared, while another choice of orbitals often changes a share by 10 to 60% of itself."}, "notes": ["Our DFT code projects the states on free atoms' orbitals, made orthogonal by Löwdin's method, and our own script averages over energy, so counts and shares are approximate.", "A shell's centre is the mean energy of the middle 80% of its filled states, over all its element's atoms, and its marks are the means around their 10% and 90% points. Its count includes its share of the bonds, so a formally empty shell has one too.", "What a shell has below the lowest energy that is counted, as in the 2s bands of N, O and F, is left out, so its count can be short.", "Energies are from the valence-band top, and states are counted down to −12 eV. A shell may have gaps between its marks, so its centre is a mean and needn't be a level. Weight in a distant band can pull a mark far out, and the centre too.", "The U lowers the filled states of the shell that it acts on and raises the empty ones, so these figures depend on its size.", "The shares of the highest filled and the lowest empty state are means over any states that are degenerate with them. Those within 0.3 eV can differ, since a flatter band nearby can outweigh that state.", "The rest of the states lies in shells that aren't named, such as most elements' outer s, or in no orbital, as between the atoms. Most metals' empty p shells aren't projected on, so their neighbours' counts and shares take in part of that weight.", "The d shell of Yb is wide enough to take in part of the neighbours' states, so its weight in the filled states can be too high.", "These states are calculated without spin–orbit coupling, which would split W 5d and Yb 4f.", "The remaining notes are on the crystal's structure and ground state.", "r²SCAN binds trivalent Yb too weakly, by about 0.6 eV for each Yb atom beyond its usual error, and divalent YbCl₂ by 0.4, in our tests against measurement. It also puts Yb's filled 4f levels too high, which narrows the gap of a compound of divalent Yb or closes it.", "Beside the open 4f shell of trivalent Ce, Eu or Yb, the gap in r²SCAN+U usually opens at the 4f levels, and was 4 to 8 times too narrow in our tests on five oxides.", "r²SCAN+U can choose the wrong magnetic order, or give one to a crystal that really has none."], "values": {"filled_shells": {"Yb 5d": {"electrons_per_atom": 1.1, "centre_eV": -3.31, "lower_mark_eV": -5.5, "upper_mark_eV": -1.0}, "Yb 4f": {"electrons_per_atom": 13.0, "centre_eV": -1.39, "lower_mark_eV": -2.5, "upper_mark_eV": -0.3}, "Ni 3d": {"electrons_per_atom": 8.2, "centre_eV": -2.45, "lower_mark_eV": -5.1, "upper_mark_eV": -0.6}, "W 5d": {"electrons_per_atom": 3.0, "centre_eV": -4.56, "lower_mark_eV": -5.7, "upper_mark_eV": -2.5}, "O 2p": {"electrons_per_atom": 5.0, "centre_eV": -2.64, "lower_mark_eV": -5.2, "upper_mark_eV": -0.6}}, "shares_within_0.3_eV_of_the_valence_band_top_percent": {"O 2p": 48, "Yb 4f": 37, "Ni 3d": 12, "Yb 5d": 1, "W 5d": 1, "the rest": 2}, "shares_within_0.3_eV_of_the_conduction_band_bottom_percent": {"Yb 4f": 92, "O 2p": 7, "the rest": 1}, "shares_of_the_highest_filled_state_percent": {"O 2p": 66, "Ni 3d": 22, "Yb 4f": 9, "Yb 5d": 1, "W 5d": 1, "the rest": 3}, "shares_of_the_lowest_empty_state_percent": {"Yb 4f": 93, "O 2p": 6, "the rest": 1}}, "structure": {"cell": {"a": 5.284, "b": 5.485, "c": 7.717, "beta": 89.93}, "sites": [["Na", "2a", 0.2458, 0, -0.0014], ["Yb", "2a", 0.2628, 0.8934, 0.4992], ["Ni", "2a", 0.2496, 0.4549, 0.2509], ["W", "2a", 0.2401, 0.46, 0.7643], ["O", "2a", 0.0583, 0.7832, 0.2218], ["O", "2a", 0.0791, 0.7635, 0.782], ["O", "2a", 0.1397, 0.499, 0.5034], ["O", "2a", 0.3285, 0.4296, 0.9905], ["O", "2a", 0.4353, 0.1781, 0.6829], ["O", "2a", 0.4613, 0.1508, 0.3148]], "relaxed_in": "r²SCAN+U (U = 2.4 eV on Ni and 3 eV on W)", "starting_structure": "a calculated one from the Open Quantum Materials Database"}, "ground_state": {"method": "r²SCAN+U", "program": "our DFT code", "energy_above_hull_meV_per_atom": 19, "magnetic_order": "antiferromagnetic"}, "run_times": {"this_property": ["Our DFT code, r²SCAN+U single point with density of states, with its SCF unconverged (40 atoms, 96 k-points, 490-point k-mesh for the density of states, spin-polarised): 26 min on 16 vCPUs (Intel Xeon).", "Our DFT code, r²SCAN+U single point with density of states (40 atoms, 96 k-points, 490-point k-mesh for the density of states, spin-polarised): 55 min on 32 vCPUs (Intel Xeon).", "Together these used 36 vCPU-hours."]}}